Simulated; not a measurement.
{"formula": "Ba8Al10O5(BO3)12", "space_group": "P-1", "property": "electronic permittivity and Born charges", "method": {"name": "HSE06 perturbation theory, with the ions held, on the structure from r²SCAN", "program": "dft", "known_error": "In our tests of HSE06 on 19 crystals without moments, the electronic permittivity was typically 2% from the measured one, and at worst 35% too low."}, "notes": ["The indices and the reflectance, at normal incidence, hold well below the gap and above the vibrations, and the polarisability is by Clausius and Mossotti's relation. A single permittivity is a mean over directions, and the single index and the reflectance follow from the mean electronic permittivity. The principal indices are listed lowest first, and the birefringence is their spread.", "Tensors have x along a and y in the plane of a and b, and a Born tensor is that of the atom at its site's listed position, with a row for each direction of the field. An element's sites are numbered in the structure's order.", "The structure's stability wasn't tested in HSE06.", "The remaining notes are on the crystal's structure and ground state.", "The gap in r²SCAN is typically 20 to 30% too narrow, by our tests."], "structure": {"cell": {"a": 9.255, "b": 9.823, "c": 11.109, "alpha": 76.17, "beta": 73.37, "gamma": 78.04}, "sites": [["Ba", "2i", 0.2764, 0.448, 0.8558], ["Ba", "2i", 0.2891, 0.5565, 0.443], ["Ba", "2i", 0.2897, 0.072, 0.4465], ["Ba", "2i", 0.3041, 0.9251, 0.8476], ["Al", "2i", 0.0481, 0.1605, 0.0073], ["Al", "2i", 0.0797, 0.292, 0.7068], ["Al", "2i", 0.0839, 0.7888, 0.7035], ["Al", "2i", 0.3696, 0.863, 0.2045], ["Al", "2i", 0.3973, 0.3659, 0.1866], ["B", "2i", 0.0605, 0.9243, 0.3369], ["B", "2i", 0.0685, 0.426, 0.3344], ["B", "2i", 0.3195, 0.151, 0.0915], ["B", "2i", 0.3823, 0.6585, 0.0601], ["B", "2i", 0.401, 0.2154, 0.6562], ["B", "2i", 0.4035, 0.7153, 0.645], ["O", "1a", 0, 0, 0], ["O", "2i", 0.0344, 0.562, 0.3595], ["O", "2i", 0.0372, 0.0622, 0.3529], ["O", "2i", 0.053, 0.6355, 0.6663], ["O", "2i", 0.0594, 0.1353, 0.6659], ["O", "2i", 0.0593, 0.2857, 0.8665], ["O", "2i", 0.0746, 0.7686, 0.8643], ["O", "2i", 0.2041, 0.8472, 0.3304], ["O", "2i", 0.214, 0.3568, 0.3209], ["O", "2i", 0.2408, 0.1173, 0.0185], ["O", "2i", 0.2741, 0.3138, 0.6346], ["O", "2i", 0.2756, 0.8153, 0.6274], ["O", "2i", 0.3243, 0.2898, 0.0887], ["O", "2i", 0.3624, 0.7981, 0.0747], ["O", "2i", 0.3814, 0.554, 0.1672], ["O", "2i", 0.3953, 0.0429, 0.1674], ["O", "2i", 0.4039, 0.6351, 0.939], ["O", "2i", 0.4217, 0.5838, 0.6215], ["O", "2i", 0.4371, 0.0916, 0.6162], ["O", "2i", 0.4831, 0.2482, 0.7308], ["O", "2i", 0.4957, 0.2475, 0.3013]], "relaxed_in": "r²SCAN", "starting_structure": "a calculated one from the Materials Project"}, "values": {"electronic_permittivity": 2.69, "refractive_index": 1.64, "principal_refractive_indices": [1.611, 1.646, 1.666], "birefringence": 0.056, "reflectance_below_the_gap": 0.059, "electronic_polarisability_Å3_per_formula_unit": 80.0, "electronic_permittivity_tensor": [[2.7, 0.02, 0.05], [0.02, 2.76, 0.02], [0.05, 0.02, 2.62]], "born_charges_e": [{"site": "Ba1", "mean": 2.63, "tensor": [[2.53, 0.25, 0.12], [0.3, 2.77, -0.12], [0.14, -0.06, 2.6]]}, {"site": "Ba2", "mean": 2.68, "tensor": [[2.72, -0.03, 0.15], [0, 2.51, 0.03], [0.15, 0.08, 2.81]]}, {"site": "Ba3", "mean": 2.68, "tensor": [[2.7, 0, 0.05], [0.03, 2.55, -0.07], [0.03, -0.02, 2.77]]}, {"site": "Ba4", "mean": 2.63, "tensor": [[2.59, -0.03, -0.04], [-0.07, 2.57, 0.07], [-0.04, 0.08, 2.72]]}, {"site": "Al1", "mean": 2.58, "tensor": [[2.64, 0.07, -0.24], [0.11, 2.42, 0.06], [-0.09, -0.01, 2.67]]}, {"site": "Al2", "mean": 2.67, "tensor": [[2.75, 0.11, 0.17], [-0.19, 2.76, -0.09], [0.09, 0.02, 2.49]]}, {"site": "Al3", "mean": 2.66, "tensor": [[2.77, 0.11, 0.05], [-0.15, 2.76, 0.17], [0.09, 0.1, 2.44]]}, {"site": "Al4", "mean": 2.75, "tensor": [[2.68, -0.11, 0.02], [0.03, 2.85, 0.21], [0.09, -0.04, 2.72]]}, {"site": "Al5", "mean": 2.93, "tensor": [[2.91, -0.02, -0.24], [0.01, 2.83, 0.27], [-0.32, -0.03, 3.06]]}, {"site": "B1", "mean": 2.14, "tensor": [[3.0, -0.04, -0.07], [0.05, 2.69, 0.23], [-0.11, 0.21, 0.73]]}, {"site": "B2", "mean": 2.15, "tensor": [[3.07, -0.09, -0.14], [0.02, 2.7, 0.35], [-0.14, 0.33, 0.68]]}, {"site": "B3", "mean": 2.14, "tensor": [[2.11, 0.39, 0.98], [0.29, 2.68, -0.3], [0.96, -0.36, 1.62]]}, {"site": "B4", "mean": 2.1, "tensor": [[0.76, 0.11, 0.35], [0.15, 2.72, -0.19], [0.3, -0.05, 2.84]]}, {"site": "B5", "mean": 2.03, "tensor": [[2.21, -0.24, 0.79], [-0.26, 2.67, 0.55], [0.75, 0.57, 1.2]]}, {"site": "B6", "mean": 2.04, "tensor": [[2.4, -0.1, 0.63], [-0.06, 2.79, 0.36], [0.65, 0.39, 0.94]]}, {"site": "O1", "mean": -1.9, "tensor": [[-1.91, -0.42, 0.34], [-0.29, -2.27, -0.25], [0.28, -0.23, -1.51]]}, {"site": "O2", "mean": -1.76, "tensor": [[-1.7, 0.23, -0.2], [0.25, -2.49, -0.04], [-0.18, -0.03, -1.09]]}, {"site": "O3", "mean": -1.74, "tensor": [[-1.64, 0.14, -0.16], [0.17, -2.47, -0.02], [-0.17, 0.01, -1.11]]}, {"site": "O4", "mean": -1.79, "tensor": [[-2.37, -0.64, -0.01], [-0.58, -1.9, -0.24], [-0.04, -0.23, -1.1]]}, {"site": "O5", "mean": -1.76, "tensor": [[-2.29, -0.64, 0.02], [-0.55, -1.83, -0.22], [0.01, -0.21, -1.16]]}, {"site": "O6", "mean": -1.81, "tensor": [[-1.64, -0.22, -0.07], [-0.16, -1.58, 0.24], [-0.08, 0.26, -2.23]]}, {"site": "O7", "mean": -1.81, "tensor": [[-1.72, 0, 0.16], [0.03, -1.63, -0.4], [0.09, -0.34, -2.09]]}, {"site": "O8", "mean": -1.78, "tensor": [[-2.31, 0.53, 0.27], [0.49, -1.75, -0.04], [0.3, -0.03, -1.29]]}, {"site": "O9", "mean": -1.84, "tensor": [[-2.41, 0.5, 0.26], [0.46, -1.78, -0.11], [0.33, -0.11, -1.34]]}, {"site": "O10", "mean": -1.78, "tensor": [[-2.32, -0.21, -0.66], [-0.27, -1.47, -0.25], [-0.62, -0.18, -1.56]]}, {"site": "O11", "mean": -1.8, "tensor": [[-2.13, 0.48, -0.08], [0.55, -1.85, 0.13], [-0.02, 0.09, -1.41]]}, {"site": "O12", "mean": -1.79, "tensor": [[-2.14, 0.46, -0.02], [0.54, -1.87, 0.1], [0, 0.07, -1.36]]}, {"site": "O13", "mean": -1.75, "tensor": [[-1.46, -0.5, -0.23], [-0.5, -2.28, -0.04], [-0.27, 0.02, -1.52]]}, {"site": "O14", "mean": -1.75, "tensor": [[-1.09, -0.13, -0.29], [-0.18, -2.39, -0.33], [-0.3, -0.27, -1.77]]}, {"site": "O15", "mean": -1.78, "tensor": [[-1.12, -0.03, -0.05], [-0.02, -2.08, 0.59], [-0.03, 0.56, -2.14]]}, {"site": "O16", "mean": -1.77, "tensor": [[-1.68, 0.16, -0.32], [0.16, -2.03, 0.49], [-0.38, 0.57, -1.59]]}, {"site": "O17", "mean": -1.81, "tensor": [[-1.32, -0.09, -0.18], [-0.11, -1.74, -0.32], [-0.11, -0.3, -2.36]]}, {"site": "O18", "mean": -1.86, "tensor": [[-1.61, -0.06, -0.11], [-0.1, -2.37, -0.19], [-0.11, -0.28, -1.59]]}, {"site": "O19", "mean": -1.84, "tensor": [[-1.55, 0.03, -0.15], [0.04, -2.33, -0.33], [-0.13, -0.35, -1.63]]}, {"site": "O20", "mean": -1.77, "tensor": [[-2.14, -0.03, -0.57], [-0.09, -1.64, -0.28], [-0.59, -0.22, -1.53]]}, {"site": "O21", "mean": -1.84, "tensor": [[-2.25, -0.15, -0.36], [-0.24, -1.66, -0.14], [-0.39, -0.13, -1.62]]}]}, "ground_state": {"method": "r²SCAN", "program": "dft", "energy_above_hull_meV_per_atom": 0, "magnetic_order": "none"}, "run_times": {"this_property": ["HSE06 single point (71 atoms, 4 k-points): 57 s on 16 vCPUs (Intel Xeon).", "HSE06 DFPT permittivity and Born charges with their ground state (71 atoms, 4 k-points, further k-points of its own for the field's response): 8.2 min on 32 vCPUs (Intel Xeon).", "Together these used 4.6 vCPU-hours."]}}